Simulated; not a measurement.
{"formula": "CaZn4Sn3", "space_group": "P4/mmm", "property": "Mössbauer parameters", "of": {"nucleus": "119Sn"}, "method": {"name": "r²SCAN", "program": "dft", "known_error": "In our tests its isomer shifts missed 27 measured ones by 0.12 mm/s on average, and its splittings were typically a quarter off, and too large for tin(II)."}, "notes": ["The parameters are for atoms at rest. Velocities are for the γ ray of 23.87 keV. The splitting has the sign of eQVzz, for the excited level's tabulated quadrupole moment Q of −132 mb (Stone, IAEA, INDC(NDS)-0833, 2021). A site's number counts its element's sites in the structure's order.", "The isomer shift is against CaSnO₃ or SnO₂, from the density at the nucleus by a straight line that is fitted to the measured shifts of 27 sites. How well it ranks similar crystals hasn't been tested.", "Spin–orbit coupling is left out, which can move the gradients at and beside Sn. In our tests it moved some heavy elements' by next to nothing, and Bi's in Bi₂Se₃ by over half.", "The remaining notes are on the crystal's structure and ground state.", "r²SCAN puts grey tin, the reference for Sn, about 0.1 eV per atom too far below white tin, the metal (against the real difference in Mehl et al., arXiv:2010.07168). So a metal's formation energy can be about 0.1 eV too high for each Sn atom, as our fit to measured intermetallics also finds, with a wide scatter. That changes its energy above the hull only where elemental Sn is a competing phase."], "values": {"sites": {"Sn1": {"isomer_shift_mm_per_s": 1.93, "quadrupole_splitting_mm_per_s": 0.32, "Vzz_1e21_V_per_m2": -3.86, "asymmetry": 0, "Vzz_axis": "along c"}, "Sn2": {"isomer_shift_mm_per_s": 1.86, "quadrupole_splitting_mm_per_s": -0.47, "Vzz_1e21_V_per_m2": 5.68, "asymmetry": 0, "Vzz_axis": "along c (towards a neighbouring Sn)"}}, "mean_isomer_shift_mm_per_s": 1.88}, "structure": {"cell": {"a": 4.758, "c": 8.101}, "sites": [["Ca", "1a", 0, 0, 0], ["Zn", "4i", 0, 0.5, 0.3291], ["Sn", "1b", 0, 0, 0.5], ["Sn", "2h", 0.5, 0.5, 0.172]], "relaxed_in": "r²SCAN", "starting_structure": "a guess, made by putting other elements into a known structure and scaling its cell"}, "ground_state": {"method": "r²SCAN", "program": "dft", "energy_above_hull_meV_per_atom": 138, "magnetic_order": "none"}, "notes_on_the_results": {"notes": ["At Sn1, a coarser mesh of k-points changes the quadrupole splitting by 0.05 mm/s.", "By Löwdin's projections, Sn1's valence shell holds 1.73 s and 3.90 p electrons, of which the p orbital along the axis of Vzz holds 1.33 electrons, and the two across it 1.28 each on average; Sn2's valence shell holds 1.58 s and 3.58 p electrons, of which the p orbital along the axis of Vzz holds 1.02 electrons, and the two across it 1.28 each on average. These counts move charge from anions to cations, so they compare only between sites with like neighbours, and to about 0.03 electron. In our tests such counts followed large changes of a gradient, but not always those of about 10%. In a few test crystals an s electron was worth about +3.6 mm/s of shift, and a p electron −0.4."]}, "run_times": {"this_property": ["r²SCAN single point with electric field gradients (8 atoms, 2,016 k-points): 10 s on 16 vCPUs (AMD EPYC).", "r²SCAN single point with electric field gradients (8 atoms, 980 k-points): 18 s on 4 vCPUs (AMD EPYC).", "r²SCAN single point (8 atoms, 486 k-points): 19 s on 4 vCPUs (AMD EPYC).", "Together these used 5.1 vCPU-minutes."]}}